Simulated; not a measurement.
{"formula": "Ba5(BO3)3F", "space_group": "Pnma", "property": "the gap in a hybrid made for molecules, with unscreened exchange at long range", "method": {"name": "a long-range corrected hybrid, starting from the crystal as relaxed in r²SCAN", "program": "dft", "settings": {"hybrid": "LC-wPBE"}, "run_in": "LC-ωPBE", "as_run": ["The DFT code calculated the crystal as relaxed in r²SCAN, with no atom moved, in LC-ωPBE, which has no exact exchange at short range and 100% at long range, on PBE."], "in_general": "CAM-B3LYP (Yanai et al., 2004) and LC-ωPBE (Vydrov and Scuseria, 2006) lack a crystal's screening. Spin–orbit coupling and zero-point motion are left out. Allowing for those, in our tests CAM-B3LYP's gaps were 1 to 3 eV too wide in semiconductors and main-group oxides, and LC-ωPBE's 4 to 5, reaching 5 and 7 with partly filled d shells. CAM-B3LYP was within about 1 eV in alkali halides and alkaline-earth fluorides. The DFT code gives the levels and the moments. Our own scripts find the band edges, taking levels between the k-mesh's points from a like hybrid of shorter range."}, "notes": ["The DFT code calculated the crystal as relaxed in r²SCAN, with no atom moved, in LC-ωPBE, which has no exact exchange at short range and 100% at long range, on PBE."], "structure": {"cell": {"a": 7.634, "b": 14.835, "c": 10.304}, "sites": [["Ba", "4c", 0.2125, 0.25, 0.021], ["Ba", "8d", 0.0258, 0.6103, 0.2525], ["Ba", "8d", 0.2463, 0.1194, 0.3739], ["B", "4c", 0.2212, 0.25, 0.6145], ["B", "8d", 0.1986, 0.0403, 0.0602], ["O", "4c", 0.067, 0.25, 0.5452], ["O", "4c", 0.2194, 0.25, 0.7493], ["O", "4c", 0.3801, 0.25, 0.5507], ["O", "8d", 0.0919, 0.0892, 0.1429], ["O", "8d", 0.2211, 0.0374, 0.6048], ["O", "8d", 0.2252, 0.0681, 0.9332], ["F", "4c", 0.3958, 0.25, 0.2356]], "relaxed_in": "r²SCAN", "starting_structure": "a measured one from the Crystallography Open Database"}, "values": {"band_gap_by_LC-ωPBE_in_eV": 11.11}, "notes_on_the_results": {"notes": ["Band gap (LC-ωPBE): 11.11 eV, direct, at Γ. r²SCAN's own gap is 4.63 eV, and direct."]}, "run_times": {"this_calculation": ["LC-ωPBE single point (72 atoms, 4 k-points): 13 min on 32 vCPUs (AMD EPYC).", "The DFT code, double-range-separated hybrid single point with band energies (72 atoms, 4 k-points, bands at 6 k-points): 8.2 min on 32 vCPUs (AMD EPYC).", "Together these used 12 vCPU-hours."]}}